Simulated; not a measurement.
{"formula": "NiPdGa", "space_group": "Pnma", "property": "plasma frequency and Fermi velocity", "method": {"name": "r²SCAN", "program": "The DFT code and BoltzTraP2 26.3.1", "known_error": "In our tests on 28 metals, its plasma frequencies missed the measured ones by 13% in the median and were mostly too high, most of all in the magnets Fe and FeSn, at 1.7 and 2.6 times the measured."}, "notes": ["BoltzTraP2 interpolated the bands from 1467 irreducible k-points. The sums over the Fermi surface are at 300 K, without spin–orbit coupling. The plasma frequency is Drude's, unscreened. All electrons are taken to have one mean free path λ, which isn't calculated. Correlations that make electrons heavier are left out."], "structure": {"cell": {"a": 5.482, "b": 3.866, "c": 7.427}, "sites": [["Ni", "4c", 0.1558, 0.25, 0.0635], ["Pd", "4c", 0.0482, 0.25, 0.7078], ["Ga", "4c", 0.2241, 0.25, 0.3891]], "relaxed_in": "r²SCAN", "starting_structure": "a calculated one from the Open Quantum Materials Database"}, "values": {"plasma_frequency_eV": 4.08, "rms_fermi_velocity_1e5_m_per_s": 4.06, "resistivity_times_mean_free_path_1e-16_ohm_m2": 13.1, "lowest_plasma_frequency_eV": 2.91, "highest_plasma_frequency_eV": 4.95, "resistivity_times_mean_free_path_along_best_axis_1e-16_ohm_m2": 10.1, "resistivity_times_mean_free_path_along_worst_axis_1e-16_ohm_m2": 23.3}, "ground_state": {"method": "r²SCAN", "program": "dft", "energy_above_hull_meV_per_atom": 43, "magnetic_order": "none"}, "notes_on_the_results": {"notes": ["The plasma frequency is 4.95 eV along c, 4.13 along b and 2.91 along a, with a root mean square of 4.08. On their own k-mesh, these sums have 0.51 states per eV and atom at the Fermi level.", "The resistivity times λ is 10.1 × 10⁻¹⁶ Ω m² along c, 11.5 along b and 23.3 along a, with a harmonic mean of 13.1."]}, "run_times": {"this_property": ["r²SCAN single point with band energies, 8 runs (12 atoms, 280 k-points): from 15 s (bands at 96 k-points) to 25 s (bands at 734 k-points) on 16 vCPUs (AMD EPYC), summing to 2.6 min.", "BoltzTraP2, band interpolation and Boltzmann transport, 4 runs (12 atoms): from 5 s (6 bands, 96 irreducible k-points) to 15 s (8 bands, 1,467 irreducible k-points) on 4 vCPUs (AMD EPYC), summing to 33 s.", "Together these used 44 vCPU-minutes."]}}